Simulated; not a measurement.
{"material": "amorphous As₅₀S₅₀", "nominal_atomic_percent": {"As": 50.0, "S": 50.0}, "how_its_cells_were_made": "A learned potential (a NEP) cooled 6 melts of about 100 atoms (starting temperature 1200 K) at 0.7 K/ps, under 0.3 GPa, and another, PET-MAD, annealed them. VASP, in r²SCAN+rVV10 without spin, then relaxed each glass's atoms and volume at 0 K. The melts were cooled under a load, which was chosen to bring six trial glasses near their measured densities. So fast a quench leaves more disorder than a real glass has, and the composition may really crystallise or unmix.", "cell": "Number 6 of 6. One cell's values scatter about the glass's.", "atoms_in_the_cell": {"As": 50, "S": 50}, "structure": {"method": "A learned potential's quench, last relaxed in r²SCAN+rVV10 by our DFT code.", "cubic_cell_side_angstrom": 13.728, "positions_angstrom": {"As": [[4.08, 6.31, 12.63], [8.85, 8.16, 8.47], [8.25, 5.53, 3.17], [11.71, 6.32, 4.56], [0.95, 6.97, 7.28], [0.54, 5.3, 13.28], [4.52, 3.08, 7.52], [3.23, 8.52, 13.59], [11.8, 6.79, 11.84], [8.54, 10.88, 2.18], [11.05, 5.88, 0.32], [5.59, 9.08, 0.26], [1.57, 1.33, 11.47], [5.38, 8.57, 2.76], [12.95, 10.4, 7.69], [7.39, 5.75, 10.08], [3.74, 2.27, 12.45], [8.46, 1.99, 12.14], [8.35, 0.81, 4.44], [9.43, 12.34, 11.17], [8.88, 0.16, 9.31], [12.01, 13.15, 5.65], [13.18, 9.74, 12.63], [10.38, 0.49, 12.51], [6.74, 0.41, 13.0], [11.23, 3.21, 6.1], [9.76, 8.18, 11.74], [7.06, 13.62, 6.48], [5.66, 7.42, 9.25], [9.49, 8.8, 3.2], [4.16, 11.63, 6.35], [13.56, 1.03, 4.52], [10.99, 9.15, 13.72], [6.46, 2.85, 9.17], [1.43, 12.12, 0.47], [11.22, 0.74, 8.78], [2.22, 7.23, 3.7], [13.44, 4.92, 9.54], [3.99, 11.93, 2.4], [8.8, 3.08, 0.62], [0.27, 12.36, 10.13], [11.6, 13.6, 1.85], [7.9, 8.71, 5.14], [1.63, 2.11, 1.39], [5.91, 2.57, 3.09], [4.64, 6.58, 7.09], [11.57, 11.77, 3.68], [13.64, 5.02, 3.41], [3.44, 7.46, 10.49], [2.61, 13.63, 8.0]], "S": [[3.55, 4.99, 8.26], [13.63, 8.7, 6.28], [12.63, 11.78, 11.89], [8.33, 7.41, 1.89], [4.43, 12.32, 8.5], [11.46, 5.4, 6.62], [12.48, 4.1, 0.22], [3.33, 13.72, 5.84], [9.68, 9.06, 6.6], [0.37, 1.34, 13.4], [11.85, 1.23, 10.88], [6.17, 7.01, 13.14], [6.58, 3.41, 1.04], [13.48, 2.72, 6.03], [7.55, 4.62, 8.14], [0.4, 6.96, 2.28], [10.61, 2.85, 8.25], [3.56, 9.88, 3.29], [2.98, 8.12, 7.13], [9.21, 4.98, 13.1], [11.39, 5.08, 10.48], [9.45, 0.18, 1.59], [3.62, 1.26, 0.77], [10.29, 9.28, 9.8], [0.29, 10.24, 0.98], [2.16, 4.25, 0.73], [10.42, 4.88, 3.36], [6.55, 0.4, 3.1], [0.1, 12.01, 6.37], [6.8, 9.29, 8.84], [2.21, 12.82, 11.2], [9.35, 11.81, 4.11], [0.16, 7.17, 9.41], [0.92, 10.37, 9.23], [1.85, 5.18, 4.61], [7.37, 12.19, 12.04], [1.12, 4.35, 11.25], [1.81, 12.56, 2.7], [6.24, 11.77, 5.5], [7.75, 6.46, 5.17], [5.92, 4.22, 10.91], [2.93, 2.03, 8.73], [3.28, 9.45, 11.49], [5.13, 0.8, 11.39], [8.67, 12.46, 7.59], [4.15, 6.63, 2.6], [7.47, 3.03, 4.67], [11.97, 1.76, 3.11], [10.15, 11.17, 0.53], [3.68, 11.51, 0.19]]}}, "density": {"method": "The volume that VASP's r²SCAN+rVV10 gave after the learned potential's quench.", "known_error": "It was about 4% under the measured density in 32 chalcogenide glasses and films.", "g_per_cm3": 3.43}, "thermal_conductivity": {"method": "Calculated by the harmonic theory of Allen and Feldman, in r²SCAN+rVV10 without spin, by our plane-wave PAW DFT code. That relaxed the cell's atoms again at its volume, to 0.003 eV/Å, and found its force constants by perturbation theory, at 300 eV and Γ. They were interpolated to 4×4×4 wavevectors, with the long-ranged forces of the Born charges. A mode's diffusivity sums its couplings to the others by the heat flux, and we gave that sum's delta function a Gaussian's standard deviation of 0.54 meV, which is four spacings of the lower half of the modes. The modes have Bose–Einstein statistics, and the structure is frozen at every temperature. Anharmonicity, the long free paths of sound waves, any electrons' heat and a film's interfaces are left out.", "known_error": "It usually reads low, and it failed its check on changes. For about 35 chalcogenide glasses and films at room temperature, it gave a median of about 0.75 of the measured value, and 0.6 to 1.15 for eight in ten. Most bulk selenides read about 0.7, as did Ge₂Sb₂Te₅, the best-measured film, while one laboratory's films and two Te-rich glasses mostly read high. It followed the changes among bulk Ge–Ga–Se glasses, but among like tellurides it did worse than assuming none. Other temperatures are unchecked, and many such glasses soften or crystallise below 600 K.", "at_300_k_w_per_m_k": 0.182, "along_x_y_and_z_at_300_k_w_per_m_k": [0.158, 0.186, 0.201], "by_temperature_w_per_m_k": {"100 K": 0.154, "150 K": 0.168, "200 K": 0.175, "250 K": 0.179, "300 K": 0.182, "400 K": 0.184, "500 K": 0.186, "600 K": 0.186}}, "dielectric_response": {"method": "Perturbation theory in r²SCAN+rVV10 by our DFT code, on one shifted k-point, with the ions' part from the harmonic modes at Γ. One soft mode can dominate that part in a cell.", "known_error": "These weren't checked against measurements, and defect levels in a quenched cell's gap can inflate them. In 99 chalcogenide cells the electronic constant was a median 6% above that of a method in VASP, and the static one 9%.", "electronic_dielectric_constant": 7.34, "static_dielectric_constant": 11.7, "mean_born_charges_e": {"As": 1.39, "S": -1.39}}, "run_times": ["r²SCAN+rVV10 relaxation, perturbation theory with a field and Allen–Feldman sums in our DFT code (100 atoms): 726 s on 16 vCPUs (AMD EPYC)."]}